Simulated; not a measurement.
{"formula": "C12H14Cl2", "space_group": "P2_1/c", "property": "Bader charges", "method": {"name": "r²SCAN+rVV10, with Bader's analysis of the density", "program": "our DFT code", "known_error": "In our tests on over 100 crystals, our DFT code's and VASP's mean charges of an element differed by 0.01 e in the median, and by about 0.3 e at most, in perchlorates, where our DFT code's match a calculation with all the electrons."}, "notes": ["Sites are numbered by element in the order of the structure's list, and are given only where an element's atoms differ by 0.05 e or more.", "A Bader charge is not an oxidation state: in a salt it's usually smaller, and in an alloy it also counts how the atoms share the space.", "Our own script averages the atoms' charges, and gives any maximum of the density on a bond between two like atoms of a non-metal or metalloid to those atoms.", "The remaining notes are on the crystal's structure and ground state.", "In a crystal of molecules, the gap in r²SCAN+rVV10 was typically 35 to 45% narrower than by G₀W₀ in our tests."], "caution": "The crystal's structure or ground state is in some doubt; see the notes after the results.", "values": {"mean_charges_e": {"C": 0.02, "H": 0.02, "Cl": -0.26}, "charges_of_unlike_sites_e": {"C1": -0.03, "C2": 0.04, "C3": 0.02, "C4": 0.02, "C5": 0.02, "C6": 0.04}, "mean_basin_volumes_Å3": {"C": 9.1, "H": 6.4, "Cl": 28.4}}, "structure": {"cell": {"a": 3.866, "b": 12.206, "c": 11.022, "beta": 100.57}, "sites": [["C", "4e", 0.0188, 0.0531, 0.0179], ["C", "4e", 0.2254, 0.0878, 0.1325], ["C", "4e", 0.278, 0.1918, 0.1731], ["C", "4e", 0.4206, 0.0107, 0.2277], ["C", "4e", 0.403, 0.5846, 0.1642], ["C", "4e", 0.5045, 0.2044, 0.2971], ["H", "4e", 0.1164, 0.6166, 0.5418], ["H", "4e", 0.1189, 0.5725, 0.145], ["H", "4e", 0.2413, 0.549, 0.7571], ["H", "4e", 0.2629, 0.7539, 0.2085], ["H", "4e", 0.3657, 0.2469, 0.3617], ["H", "4e", 0.3862, 0.0366, 0.8115], ["H", "4e", 0.5018, 0.0649, 0.4205], ["Cl", "4e", 0.1015, 0.1944, 0.5911]], "relaxed_in": "r²SCAN+rVV10", "starting_structure": "a measured one from the Crystallography Open Database"}, "ground_state": {"method": "r²SCAN+rVV10", "program": "our DFT code", "energy_above_hull_meV_per_atom": 140, "magnetic_order": "none"}, "notes_on_the_results": {"notes": ["The remaining notes are on the crystal's structure and ground state.", "Its volume ends 10% smaller and its cell's a ends 7% shorter than in the measured structure from which it began. The calculation leaves out thermal and zero-point expansion."]}, "run_times": {"this_property": ["Our DFT code, r²SCAN+rVV10 single point with Bader charges (56 atoms, 90 k-points): 20 s on 16 vCPUs (AMD EPYC)."]}}